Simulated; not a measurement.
{"defect": "interstitial H", "place": "7.9 Å into the Si from interface 2, the lower (001) face of Si under HfSiO₄", "stack": "HfSiO₄ on Si(001)", "series": ["interstitial H in a stack of HfSiO₄ on Si(001), by its depth at interface 2, the lower (001) face of Si under HfSiO₄"], "model": "The clean cell has 234 atoms and is 10.9 × 10.9 Å in the plane. It repeats 17 Å of Si and 16 Å of amorphous HfSiO₄, with no vacuum. The cell is a periodic stack of 17 Å of Si(001), at its own r²SCAN lattice in the plane, and 16 Å of amorphous HfSiO₄, of about 5.5 g/cm³. The channel's two faces have 24 Si–O and 4 Si–H bonds, and 2 Si–Si between their own atoms. The film has just enough oxygen to close every shell. The learned potentials NEP89 and PET-MAD melted the film and cooled it over about 160 ps, with restraints that kept the faces' chosen bonds, the layers and a small dipole, and kept it from crystallising. It was chosen from several such quenches for a clean gap and a weak field in the channel, in r²SCAN. r²SCAN made and undid 24 defects in it, to let it settle, and relaxed its atoms and its period. A real interface has many local structures, and this is only one model.", "method": "Plane-wave PAW DFT in our DFT code, with waves that fade out about a cutoff of 510 eV and end at 561, the one k-point (¼, ¼, ¼) and 0.01 eV of Gaussian smearing. The meta-GGA r²SCAN and the screened hybrid HSE06 each relaxed all the atoms, at a fixed lattice. The learned potential PET-MAD, which knows no charge, relaxed 64 starts near this site and proposed 30 forms. Rough neutral single points, and then the relaxed states' orbitals, suggested which charges could be stable with the Fermi level between about -0.2 and 1.4 eV on HSE06's scale below. No charge past ±4 was tried, nor past ±2 in a cell that differs from the clean one only by an O atom or an added H. r²SCAN relaxed the likeliest forms, and some that were built by rule, with the charge +1, 0 or −1. In each charge that it held, it also relaxed any new form among the lowest two that another learned potential found from those forms and 32 or more distortions. That search had two rounds, whose starts and forms are counted together, repeats included. The second had more and other distortions, and handed up to twice as many forms to r²SCAN. HSE06 relaxed the lowest of them and further starts, with the charge +1, 0 or −1. Each charge's lowest state was then solved again, in every functional, with a free spin and a search for lower electronic states. A charge counts only if it stays at the defect. Its periodic images are removed by this study's own solution of Komsa and Pasquarello's model, with a Gaussian charge and a fitted dipole between layers of calculated permittivity, lined up at the far atoms. As a check, HSE06 relaxed each state again in a cell of twice the area, without that search. A layer's band edges are calculated apart, in the same functional on a k-mesh, and lined up by the potential at its inner atoms. They are the bulk material's, and lack a thin layer's confinement, though a monolayer's are those of the lone sheet. A crystal's have r²SCAN's shift from spin–orbit coupling, which nothing else has, and a glass's lie in the tails of its bands. No energy has vibrations or temperature.", "known_errors": "Against 10 measured levels of dangling bonds at Si and SiC under SiO₂, HSE06 was 0.58 eV off on average (28% of the gap). That failed our check, as it did no better between like cases than predicting no change. On Si its +1/0 levels were on average 0.31 eV too low (28%), and its 0/−1 levels 0.13 eV too high (12%). On SiC those of a C adatom over a second-layer C, which may not be the measured centre, were 2.01 eV too high (62%). Against 46 measured levels of main-group defects in bulk crystals, placed in the middle of such stacks' channels, HSE06 gave a value for 43, and was 0.13 eV off on average (7% of the gap). That missed our marks, but beat predicting no change between like cases. Against 24 measured levels of transition metals placed likewise, HSE06 was 0.18 eV off on average (13% of the gap). That passed our check. Against 9 measured levels in insulators, which are less surely assigned, HSE06 gave a value for 7, and was 0.54 eV off on average (8% of the insulator's calculated gap), mostly too low. That missed our marks, but beat predicting no change between like cases. Against 36 measured valence offsets at insulators, HSE06 was 0.73 eV off on average (36% of their size), mostly too low. That missed our marks, but beat predicting no change between like cases. HSE06's isotropic hyperfine couplings were a median of 22% from 9 measured ones. That missed our marks, but beat predicting no change between like cases. A 4×4 k-mesh moved r²SCAN's formation energies of seven defects by up to 0.03 eV (about 1%) in a stack on Si that is 12 Å wide, and a Si vacancy's by 0.18 eV (about 5%) in one of 11 Å. The search for forms had one round unless the method says two, and it can miss a lower one, above all in a glass. After one round, a harder search put some charge over 0.1 eV lower in r²SCAN in 18 of 70 random defects, by 0.55 eV on average (19% of those formation energies) and up to 1.3. After two, a third round did so in 8 of 50 others, by 0.47 eV on average (23% of those formation energies) and up to 1.0. A state with fewer than two unpaired electrons had our DFT code's light search for lower electronic states, and its standard one lowered none of 180 such states. In 139 defects, VASP's r²SCAN levels on the same structures differed by 0.02 eV on average (0.8% of the first layer's HSE06 gap).", "conventions": "Edges, levels and orbitals count from each functional's own valence edge of Si, where that layer comes nearest to the defect. A formation energy has the Fermi level there, and exchanges atoms with H₂ molecules. Atoms keep their numbers in the clean stack. The near atoms' places count from the defect's centre, with z across the layers. Each is at its periodic image nearest that, so a bond may cross the cell's edge. An IAO charge is an atom's charge in our DFT code's intrinsic atomic orbitals. A distortion includes any shift of whole layers against each other, which so small a cell can exaggerate.", "band_edges_eV": {"HSE06": {"Si": {"valence": 0.0, "conduction": 1.13}, "amorphous HfSiO₄": {"valence": -3.25, "conduction": 2.65}}, "HISS": {"Si": {"valence": 0.0, "conduction": 1.41}, "amorphous HfSiO₄": {"valence": -3.69, "conduction": 3.05}}, "TASK": {"Si": {"valence": 0.0, "conduction": 1.0}, "amorphous HfSiO₄": {"valence": -3.0, "conduction": 2.72}}, "r²SCAN": {"Si": {"valence": 0.0, "conduction": 0.76}, "amorphous HfSiO₄": {"valence": -2.71, "conduction": 2.04}}, "G₀W₀ from HSE06, in the bulk crystal, on HSE06's scale, with no like correction to the defect's levels": {"known_error": "G₀W₀'s edges aren't shown to be better than the hybrids'. It has no vertex terms or vibrations, its gap of Si is 1.41 eV, or 26% over the 1.12 measured at room temperature, and a start from r²SCAN made seven crystals' gaps 6 to 15% narrower.", "Si": {"valence": -0.55, "conduction": 0.86}}}, "lowest held charges as the Fermi level rises through the gap of Si": {"HSE06": ["+1", "−1"], "HISS": ["+1", "−1"], "TASK": ["+1", "0", "−1"], "r²SCAN": ["+1", "0", "−1"]}, "charge_transition_levels": [{"charges": "+1/0", "eV": {"HSE06": 0.83, "HISS": 1.1, "TASK": 0.62, "r²SCAN": 0.53}, "against Si": {"in the gap": ["HSE06", "HISS", "TASK", "r²SCAN"]}, "in_HSE06": {"both_charges_can_be_the_lowest": false, "mass_weighted_distortion_angstrom_root_u": 1.4, "from the edges of Si, eV": {"over_valence": 0.83, "under_conduction": 0.29}, "from the edges of amorphous HfSiO₄, eV": {"over_valence": 4.09, "under_conduction": 1.81}, "at the fixed atoms of charge +1": {"vertical_level_eV": 0.92, "relaxation_energy_eV": 0.09}, "at the fixed atoms of charge 0": {"vertical_level_eV": 0.76, "relaxation_energy_eV": 0.08}, "eV in a cell of twice the area": 0.94}}, {"charges": "+1/−1", "eV": {"HSE06": 0.78, "HISS": 1.07, "TASK": 0.62, "r²SCAN": 0.56}, "against Si": {"in the gap": ["HSE06", "HISS", "TASK", "r²SCAN"]}, "in_HSE06": {"both_charges_can_be_the_lowest": true, "mass_weighted_distortion_angstrom_root_u": 5.1, "note": "The two charges differ in their bonds, so the distortion and any relaxation energy include that rebonding, which may have a barrier.", "from the edges of Si, eV": {"over_valence": 0.78, "under_conduction": 0.34}, "from the edges of amorphous HfSiO₄, eV": {"over_valence": 4.04, "under_conduction": 1.86}, "eV in a cell of twice the area": 0.79}}, {"charges": "0/−1", "eV": {"HSE06": 0.73, "HISS": 1.03, "TASK": 0.62, "r²SCAN": 0.58}, "against Si": {"in the gap": ["HSE06", "HISS", "TASK", "r²SCAN"]}, "in_HSE06": {"both_charges_can_be_the_lowest": false, "mass_weighted_distortion_angstrom_root_u": 5.2, "note": "The two charges differ in their bonds, so the distortion and any relaxation energy include that rebonding, which may have a barrier.", "from the edges of Si, eV": {"over_valence": 0.73, "under_conduction": 0.4}, "from the edges of amorphous HfSiO₄, eV": {"over_valence": 3.98, "under_conduction": 1.92}, "at the fixed atoms of charge −1": {"vertical_level_eV": 0.3, "relaxation_energy_eV": 0.43}, "eV in a cell of twice the area": 0.65}}], "U = E(q+1) + E(q−1) − 2E(q), in eV, by q": {"0": {"HSE06": -0.1, "HISS": -0.07, "TASK": 0.0, "r²SCAN": 0.05}}, "charge_states": [{"charge": "+1", "formation_energy_eV": {"HSE06": 0.88, "HISS": 0.69, "r²SCAN": 1.07}, "in_HSE06": {"net_spin_moment_mu_B": 0, "atoms": [{"atom": "H235", "bonds_angstrom": {"Si41": 1.588, "Si49": 1.588}, "bond_angles_degrees": [165.9], "iao_charge": -0.14}, {"atom": "Si41", "bonds_angstrom": {"H235": 1.588, "Si50": 2.331, "Si34": 2.334, "Si33": 2.343}, "bond_angles_degrees": [95.9, 100.9, 105.9, 115.1, 116.0, 118.4], "iao_charge": 0.23, "iao_charge_in_the_clean_stack": 0.0}, {"atom": "Si49", "bonds_angstrom": {"H235": 1.588, "Si46": 2.34, "Si57": 2.344, "Si62": 2.347}, "bond_angles_degrees": [95.8, 100.5, 106.3, 115.3, 115.5, 118.6], "iao_charge": 0.23, "iao_charge_in_the_clean_stack": 0.0}], "new_bonds_angstrom": {"Si41–H235": 1.59, "Si49–H235": 1.59}, "broken_bonds_angstrom": {"Si41–Si49": 3.15}, "largest_move_of_a_host_atom_angstrom": {"within 5 Å": 0.4, "beyond": 0.05}, "localised_orbitals": [{"eV": 0.86, "spin": "both", "filling": 0.0, "share_on_the_near_atoms": 0.53, "largest_shares": {"Si41": 0.13, "Si49": 0.13, "H235": 0.08, "Si44": 0.03}}], "included_correction_for_periodic_images_eV": 0.05, "near_atoms_angstrom": {"H235": [-0.11, 0.0, -0.11], "Si49": [-0.88, 0.92, 0.93], "Si41": [0.93, -0.92, -0.88], "Si50": [2.11, -2.07, 0.77], "Si46": [-2.08, 2.14, -0.66], "Si34": [2.15, 0.69, -2.06], "Si62": [-2.11, -0.7, 2.1], "Si33": [-0.66, -2.09, -2.14], "Si57": [0.77, 2.12, 2.09], "Si25": [0.71, 2.05, -3.31], "Si54": [-3.38, -2.03, 0.65], "Si30": [-2.02, -0.62, -3.39], "Si48": [-2.0, -3.39, -0.7], "Si38": [-3.38, 0.71, -2.03], "Si65": [-0.69, -2.04, 3.41], "Si35": [-0.67, 3.45, -2.02], "Si59": [0.68, -3.41, 2.08]}}, "change of HSE06's formation energy in a cell of twice the area, eV": -0.01}, {"charge": "0", "formation_energy_eV": {"HSE06": 1.71, "HISS": 1.8, "r²SCAN": 1.6}, "in_HSE06": {"net_spin_moment_mu_B": 1, "atoms": [{"atom": "H235", "bonds_angstrom": {"Si49": 1.624, "Si41": 1.627}, "bond_angles_degrees": [177.1], "iao_charge": -0.11}, {"atom": "Si41", "bonds_angstrom": {"H235": 1.627, "Si50": 2.304, "Si34": 2.32, "Si33": 2.328}, "bond_angles_degrees": [99.4, 100.0, 101.3, 115.1, 116.6, 119.0], "iao_charge": 0.07, "iao_charge_in_the_clean_stack": 0.0}, {"atom": "Si49", "bonds_angstrom": {"H235": 1.624, "Si46": 2.31, "Si62": 2.331, "Si57": 2.333}, "bond_angles_degrees": [99.8, 100.4, 100.8, 116.0, 116.1, 118.5], "iao_charge": 0.07, "iao_charge_in_the_clean_stack": 0.0}], "new_bonds_angstrom": {"Si41–H235": 1.63, "Si49–H235": 1.62}, "broken_bonds_angstrom": {"Si41–Si49": 3.25}, "largest_move_of_a_host_atom_angstrom": {"within 5 Å": 0.45, "beyond": 0.06}, "hirshfeld_spins": {"Si41": 0.19, "Si49": 0.19}, "hyperfine_couplings_MHz": [{"atom": "Si49", "isotope": "Si-29", "isotropic": -140.3, "principal_values": [-198.9, -111.1, -110.9]}, {"atom": "Si41", "isotope": "Si-29", "isotropic": -137.9, "principal_values": [-197.3, -108.3, -108.1]}, {"atom": "H235", "isotope": "H-1", "isotropic": -54.6, "principal_values": [-68.9, -68.9, -26.1]}, {"atom": "Si56", "isotope": "Si-29", "isotropic": -20.6, "principal_values": [-22.3, -20.7, -19.0]}], "localised_orbitals": [{"eV": 0.83, "spin": "up", "filling": 1.0, "share_on_the_near_atoms": 0.58, "largest_shares": {"Si41": 0.15, "Si49": 0.15, "H235": 0.09, "Si44": 0.03}}], "included_correction_for_periodic_images_eV": 0.0, "near_atoms_angstrom": {"H235": [0.0, 0.0, 0.0], "Si49": [-0.91, 0.95, 0.95], "Si41": [0.97, -0.95, -0.89], "Si33": [-0.64, -2.09, -2.13], "Si46": [-2.08, 2.14, -0.65], "Si34": [2.15, 0.66, -2.06], "Si62": [-2.12, -0.67, 2.1], "Si50": [2.12, -2.09, 0.75], "Si57": [0.74, 2.14, 2.09], "Si25": [0.72, 2.04, -3.29], "Si30": [-2.02, -0.62, -3.37], "Si54": [-3.38, -2.02, 0.65], "Si48": [-2.0, -3.38, -0.7], "Si38": [-3.37, 0.71, -2.02], "Si65": [-0.69, -2.02, 3.39], "Si59": [0.68, -3.4, 2.08], "Si35": [-0.67, 3.44, -2.02]}}, "change of HSE06's formation energy in a cell of twice the area, eV": 0.1, "higher_forms_without_the_electronic_search": {"HSE06": [{"eV_higher": 0.26, "net_spin_moment_mu_B": 1, "new_bonds_angstrom": {"Si49–H235": 1.67}}], "r²SCAN": [{"eV_higher": 0.05, "net_spin_moment_mu_B": 1, "new_bonds_angstrom": {"Si48–H235": 1.63, "Si54–H235": 1.61}, "broken_bonds_angstrom": {"Si48–Si54": 3.24}}, {"eV_higher": 0.18, "net_spin_moment_mu_B": 1, "new_bonds_angstrom": {"Si33–H235": 1.61, "Si41–H235": 1.66}, "broken_bonds_angstrom": {"Si33–Si41": 3.27}}, {"eV_higher": 0.28, "net_spin_moment_mu_B": 1, "new_bonds_angstrom": {"Si41–H235": 1.81, "Si49–H235": 1.74}}]}}, {"charge": "−1", "formation_energy_eV": {"HSE06": 2.44, "HISS": 2.83, "r²SCAN": 2.18}, "in_HSE06": {"net_spin_moment_mu_B": 0, "atoms": [{"atom": "H235", "bonds_angstrom": {"Si49": 1.679}, "iao_charge": -0.24}], "new_bonds_angstrom": {"Si49–H235": 1.68}, "largest_move_of_a_host_atom_angstrom": {"within 5 Å": 0.37, "beyond": 0.07}, "localised_orbitals": [{"eV": 0.33, "spin": "both", "filling": 1.0, "share_on_the_near_atoms": 0.64, "largest_shares": {"H235": 0.17, "Si57": 0.16, "Si49": 0.07, "Si41": 0.05}}], "included_correction_for_periodic_images_eV": 0.04, "near_atoms_angstrom": {"Si49": [-0.86, 0.49, 0.48], "Si41": [0.78, -0.72, -0.67], "H235": [-1.81, -0.45, -0.55], "Si57": [0.63, 1.95, 1.94], "Si33": [-0.63, -2.0, -2.05], "Si34": [2.11, 0.67, -2.0], "Si50": [2.1, -2.04, 0.74], "Si62": [-2.07, -0.71, 2.09], "Si46": [-2.05, 2.14, -0.67], "Si25": [0.71, 2.06, -3.28], "Si30": [-2.02, -0.6, -3.35], "Si48": [-1.99, -3.37, -0.69], "Si38": [-3.37, 0.74, -2.01], "Si54": [-3.37, -2.03, 0.67], "Si65": [-0.68, -2.05, 3.41], "Si59": [0.7, -3.4, 2.07], "Si35": [-0.68, 3.48, -2.03]}}, "change of HSE06's formation energy in a cell of twice the area, eV": 0.02, "higher_forms_without_the_electronic_search": {"r²SCAN": [{"eV_higher": 0.04, "net_spin_moment_mu_B": 0, "new_bonds_angstrom": {"Si48–H235": 1.68}}, {"eV_higher": 0.07, "net_spin_moment_mu_B": 0, "new_bonds_angstrom": {"Si41–H235": 1.72}}]}}], "agreement_of_the_functionals": {"formation_energies_of_one_sign": "3 of 3"}, "run_times": ["r²SCAN relaxation in our DFT code, 30 runs (234 to 235 atoms): 97 to 756 s each on 16 vCPUs (AMD EPYC, AMD EPYC 9755, Intel Xeon).", "search of the defect's forms with the learned potential PET-MAD, 2 runs (235 atoms): 341 to 497 s each on 16 vCPUs (AMD EPYC, Intel Xeon).", "r²SCAN single point with a search for lower states in our DFT code, 4 runs (234 to 235 atoms): 191 to 492 s each on 16 vCPUs (AMD EPYC, Intel Xeon).", "r²SCAN rough single points on the proposed forms in our DFT code, 8 runs (235 atoms): 67 to 192 s each on 16 vCPUs (AMD EPYC, AMD EPYC 9755, Intel Xeon 6975P-C).", "relaxations with a learned potential, and not DFT, 6 runs (235 atoms): 6 to 11 s each on one shared H100.", "HSE06 relaxation in our DFT code, 5 runs (234 to 235 atoms): 419 to 2,323 s each on 16 vCPUs (AMD EPYC, AMD EPYC 9755, Intel Xeon).", "HSE06 single point with a search for lower states in our DFT code (234 atoms): 46 s on one H200.", "HSE06 single point with a search for lower states in our DFT code, 6 runs (235 atoms): 1,056 to 2,512 s each on 32 vCPUs (AMD EPYC, Intel Xeon).", "HISS single point with a search for lower states in our DFT code, 3 runs (235 atoms): 934 to 2,587 s each on 32 vCPUs (AMD EPYC, Intel Xeon).", "HISS single point with a search for lower states in our DFT code (234 atoms): 94 s on one H100.", "TASK single point with a search for lower states in our DFT code, 4 runs (234 to 235 atoms): 209 to 478 s each on 16 vCPUs (AMD EPYC, Intel Xeon, Intel Xeon 6975P-C).", "HSE06 relaxation in our DFT code (468 atoms): 43 s on one H200.", "HSE06 relaxation in our DFT code, 3 runs (469 atoms): 43 to 84 s each on one H100."]}